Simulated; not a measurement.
{"series": "A molecule breaks one of its bonds on a bare surface (the surface: bare amorphous InGaZnO₄)", "what_changes": "the etchant", "about": "These values are gathered from the members' own records, and the series may have further members that aren't given here. A pair of members is compared in the methods that have both. The methods disagree on it if two put it in opposite orders, each by more than any stated margin, and it's otherwise too close to tell if one is within that margin. Signs are counted likewise. A percentage is null where the mean size is within the margin. Agreement between methods doesn't show that they're right.", "quantities": [{"quantity": "the barrier from the lowest earlier minimum on the surface to the saddle, in eV"}, {"quantity": "the largest rise on the whole way from the reactants to the products, any desorption included, in eV"}, {"quantity": "the saddle's energy from the gas, in eV"}, {"quantity": "the adsorption energy, in eV"}, {"quantity": "the reaction energy, in eV", "methods_and_checks": ["Plane-wave PAW DFT on slabs in VASP 6.6.1, with no zero-point terms. A learned potential proposed the structures, r²SCAN+rVV10 converged them, and any other method is a single point on those. This sort of step hasn't been checked against measurements. Where 17 saddles from the same search were set against experiments, mostly for small molecules on silicon and metals, r²SCAN+rVV10's energy from the gas was off by 0.38 eV on average (70% of their mean size), and too low in 16. These checks, and any counts of repeated searches, are from calculations in our DFT code, another code. The quickest 26 of 28 steps that were searched afresh in both codes had the same sort of outcome, though in one a search found only a part of the path. Their r²SCAN+rVV10 barriers and other energies differed by a mean 0.018 eV (under 2%), and by at most 0.05 eV but for two reaction energies (0.13 and 0.28 eV), whose searches probably found different products. The other 2 weren't compared. RPBE has no dispersion term, so can put a state that dispersion binds, as it does a large adsorbed molecule, far too high. The methods' agreement is therefore also counted without it. A member's note names its product. In a plain one just one of the gas's bonds has parted, no halogen has taken the site of one of the surface's anions, and no two of those have bonded. A product that has reacted further can lie far lower, and so doesn't compare with plain ones."], "members": [{"member": "Br₂", "note": "Its own record lists a doubt. Its path ends as Br (on 1 O) + Br (on 2 Zn). It's to the lowest product found, which is at another bond or site than the path. The path's own is -1.49 eV in r²SCAN+rVV10. The lowest product also has Zn60–O61 parted, which its energy includes. The lowest product found is Br (on 1 O and 1 Zn) + Br (on 2 Zn).", "r²SCAN+rVV10": -1.63, "rev-vdW-DF2": -1.28, "RPBE": -0.49}, {"member": "CF₃I", "note": "Its own record lists a doubt. Its path ends as CF₃ (on 1 O) + I (on 2 Zn). It's to the lowest product found, which is at another bond or site than the path. The path's own is -3.02 eV in r²SCAN+rVV10. The lowest product also has In63–O74 formed, and In63–O72 and In63–O76 parted, which its energy includes. The lowest product found with no other bond of the gas parted is CF₃ (on 1 In and 1 O) + I (on 1 In and 1 Zn).", "r²SCAN+rVV10": -3.45, "HSE06-D3(BJ)": -3.48, "rev-vdW-DF2": -3.03, "RPBE": -2.28}, {"member": "CF₄", "note": "Its own record lists a doubt. Its path ends as CF₃ (on 1 O) + F (on 1 Ga and 1 Zn). It's to the lowest product found, which is at another bond or site than the path. The path's own is -1.73 eV in r²SCAN+rVV10. The lowest product also has O66–Ga81 parted, which its energy includes. The lowest product found with no other bond of the gas parted is CF₃ (on 1 O and 1 Zn) + F (on 1 Ga).", "r²SCAN+rVV10": -2.15, "HSE06-D3(BJ)": -2.02, "rev-vdW-DF2": -1.82, "RPBE": -1.25}, {"member": "CH₂F₂", "note": "Its own record lists a doubt. Its path ends as CH₂F (on 1 O) + F (on 2 Zn). It's to the lowest product found, which is at another bond or site than the path. The path's own is -1.87 eV in r²SCAN+rVV10. The lowest product also has O66–Ga81 parted, which its energy includes. The lowest product found with no other bond of the gas parted is CH₂F (on 1 O and 1 Zn) + F (on 1 Ga).", "r²SCAN+rVV10": -2.2, "HSE06-D3(BJ)": -2.09, "rev-vdW-DF2": -1.88, "RPBE": -1.35}, {"member": "COF₂", "note": "Its own record lists a doubt. Its path starts from an adduct with the surface, whose forming wasn't followed. Its path starts after some of the surface's atoms have changed their bonds, whose barrier wasn't calculated. Its path ends as COF (on 1 Ga and 1 O) + F (on 2 Zn), with the surface's O56–Ga84 and In59–O74 formed. It's to the lowest product found, which is at another bond or site than the path. The path's own is -1.94 eV in r²SCAN+rVV10. The lowest product also has O66–Ga81 parted, which its energy includes. The lowest product found with no other bond of the gas parted is COF (on 1 O and 1 Zn) + F (on 1 Ga).", "r²SCAN+rVV10": -3.08, "HSE06-D3(BJ)": -3.05, "rev-vdW-DF2": -2.67, "RPBE": -2.11}, {"member": "Cl₂", "note": "Its own record lists a doubt. At the path's end the molecule's bond is only stretched, by 28%. Its full parting wasn't followed, and may have a barrier, and a much lower product. Its path ends as Cl (on 1 O) + Cl (on 1 Zn). It's to the lowest product found, which is at another bond or site than the path. The path's own is -1.28 eV in r²SCAN+rVV10. The lowest product also has Zn60–O61 parted, which its energy includes. The lowest product found is Cl (on 1 O and 1 Zn) + Cl (on 2 Zn).", "r²SCAN+rVV10": -1.81, "HSE06-D3(BJ)": -1.74, "rev-vdW-DF2": -1.43, "RPBE": -0.73}, {"member": "F₂", "note": "Its own record lists a doubt. Its path ends as F (on 1 O) + F (on 2 Zn). It's to the lowest product found, which is at another bond or site than the path. The path's own is -2.69 eV in r²SCAN+rVV10. The lowest product also has O61–Zn73 parted, which its energy includes. r²SCAN+rVV10 chose that product, and in HSE06-D3(BJ) the record's other one is lower. The lowest product found is 2 F (each on 2 Zn), which leaves two unpaired electrons on the surface's anions. The product's fragments have taken electrons from the slab's valence band, which all but closes its gap. Semilocal DFT tends to spread such holes out, and so probably puts this product too low.", "r²SCAN+rVV10": -3.47, "HSE06-D3(BJ)": -2.49, "rev-vdW-DF2": -2.96, "RPBE": -2.53}, {"member": "NF₃", "note": "Its own record lists a doubt. The value isn't for a plain product, since two of the gas's bonds have parted. Its path ends as F (on 2 Zn) + NF₂ (on 1 O). It's to the lowest product found, which has other fragments than the path's end. The path's own is -1.99 eV in r²SCAN+rVV10. The lowest product also has O66–Ga83 parted, which its energy includes. The lowest product found in which two of the gas's bonds have parted is 2 F (each on 1 Ga) + NF (on 1 O). The lowest product found with just one bond parted gives -1.99 eV in r²SCAN+rVV10, but has a poor site or pose, and from a better one its fragments parted further as DFT relaxed them.", "r²SCAN+rVV10": -2.88, "HSE06-D3(BJ)": -2.65, "rev-vdW-DF2": -2.62, "RPBE": -2.13}, {"member": "PF₃", "note": "Its own record lists a doubt. Its path ends as F (on 1 In and 1 Zn) + PF₂ (on 1 O). It's to the lowest product found, which is at another bond or site than the path. The path's own is -1.51 eV in r²SCAN+rVV10. The lowest product also has O66–Ga81 parted, which its energy includes. The lowest product found with no other bond of the gas parted is F (on 1 Ga) + PF₂ (on 1 O and 1 Zn).", "r²SCAN+rVV10": -2.25, "HSE06-D3(BJ)": -2.26, "rev-vdW-DF2": -1.81, "RPBE": -1.29}, {"member": "SF₄", "note": "Its own record lists a doubt. Its path ends as F (on 1 Ga) + SF₃ (on 1 O). It's to the lowest product found, which is at another bond or site than the path. The path's own is -1.68 eV in r²SCAN+rVV10. The lowest product also has O66–Ga83 parted, which its energy includes. The lowest product found with no other bond of the gas parted, no halogen in an anion's site and no new bond between anions is F (on 1 Ga) + SF₃ (on 1 O and 1 Zn). DFT also met a lower product, in which F95 has taken O82's site, for a reaction energy of -3.40 eV in r²SCAN+rVV10.", "r²SCAN+rVV10": -1.94, "HSE06-D3(BJ)": -1.82, "rev-vdW-DF2": -1.65, "RPBE": -1.01}]}]}